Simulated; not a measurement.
{"formula": "Ti3Si", "space_group": "P4_2/n", "property": "shifts of the vibrations at Γ with pressure", "method": {"name": "harmonic modes at Γ, from force constants by displacements in r²SCAN, in cells with 2% less and more volume, with the shape and atoms relaxed, in the same magnetic order", "program": "The DFT code, with our own scripts for the modes and their slopes", "known_error": "In our only test on a metal, Sb, the slope was nearly twice the measured one, while in 14 insulators without moments, half of 62 measured slopes, all under 10 cm⁻¹ per GPa, were met within 0.4."}, "notes": ["A Grüneisen parameter is −d ln ν/d ln V, and a slope is that times the frequency over the bulk modulus, both at zero pressure and 0 K.", "In our tests, two codes' Grüneisen parameters differed by up to 0.15 for lines above 170 cm⁻¹, and mostly by up to 0.4 for those from 90 to 150, and none under 90 was compared. For a line near 90 cm⁻¹ that pressure softens fast, they were −5.9 and −4.4.", "In our tests on 20 non-magnetic metals in r²SCAN, 1.5 times the k-points along each axis changed the highest line's Grüneisen parameter by 3% or less in 18, and by 10 and 14% in the other two.", "The k-points can move a metal's low modes far: in our tests a denser mesh raised one by half in one metal, and made a large imaginary one real in another.", "The remaining notes are on the crystal's structure and ground state.", "r²SCAN can give a metal moments that are too large, or that the real one lacks, and can choose the wrong order."], "caution": "Some of these results are doubtful; see the notes after them.", "values": {"highest_mode_slope_cm-1_per_GPa": 4.7, "highest_mode_gruneisen_parameter": 1.56, "least_gruneisen_parameter_of_modes_from_50_cm-1": -0.1, "modes": [{"frequency_cm-1": 93, "symmetry": "Bu", "allowed_in": "neither Raman nor infrared", "gruneisen_parameter": 0.8, "slope_cm-1_per_GPa": 0.5, "kinetic_energy_and_motion": "Ti 93%"}, {"frequency_cm-1": 104, "symmetry": "Eu", "allowed_in": "infrared", "gruneisen_parameter": 0.3, "slope_cm-1_per_GPa": 0.2, "kinetic_energy_and_motion": "Ti 89%"}, {"frequency_cm-1": 117, "symmetry": "Bg", "allowed_in": "Raman", "gruneisen_parameter": 0.5, "slope_cm-1_per_GPa": 0.5, "kinetic_energy_and_motion": "Ti 94%"}, {"frequency_cm-1": 121, "symmetry": "Ag", "allowed_in": "Raman", "gruneisen_parameter": 0.7, "slope_cm-1_per_GPa": 0.7, "kinetic_energy_and_motion": "Ti 90%"}, {"frequency_cm-1": 125, "symmetry": "Eg", "allowed_in": "Raman", "gruneisen_parameter": 0.8, "slope_cm-1_per_GPa": 0.7, "kinetic_energy_and_motion": "Ti 88%"}, {"frequency_cm-1": 127, "symmetry": "Bu", "allowed_in": "neither Raman nor infrared", "gruneisen_parameter": 1.4, "slope_cm-1_per_GPa": 1.3, "kinetic_energy_and_motion": "Ti 96%"}, {"frequency_cm-1": 128, "symmetry": "Ag", "allowed_in": "Raman", "gruneisen_parameter": 0.9, "slope_cm-1_per_GPa": 0.8, "kinetic_energy_and_motion": "Ti 85%"}, {"frequency_cm-1": 131, "symmetry": "Bg", "allowed_in": "Raman", "gruneisen_parameter": 1.1, "slope_cm-1_per_GPa": 1.1, "kinetic_energy_and_motion": "Ti 81%, Si 19%"}, {"frequency_cm-1": 136, "symmetry": "Eg", "allowed_in": "Raman", "gruneisen_parameter": 0.9, "slope_cm-1_per_GPa": 0.9, "kinetic_energy_and_motion": "Ti 85%"}, {"frequency_cm-1": 139, "symmetry": "Au", "allowed_in": "infrared", "gruneisen_parameter": -0.1, "slope_cm-1_per_GPa": -0.1, "kinetic_energy_and_motion": "Ti 76%, Si 24%"}, {"frequency_cm-1": 145, "symmetry": "Bg", "allowed_in": "Raman", "gruneisen_parameter": 0.6, "slope_cm-1_per_GPa": 0.6, "kinetic_energy_and_motion": "Ti 81%, Si 19%"}, {"frequency_cm-1": 150, "symmetry": "Eu", "allowed_in": "infrared", "gruneisen_parameter": 1.0, "slope_cm-1_per_GPa": 1.1, "kinetic_energy_and_motion": "Ti 98%"}, {"frequency_cm-1": 154, "symmetry": "Au", "allowed_in": "infrared", "gruneisen_parameter": 0.5, "slope_cm-1_per_GPa": 0.6, "kinetic_energy_and_motion": "Ti 90%"}, {"frequency_cm-1": 155, "symmetry": "Eg", "allowed_in": "Raman", "gruneisen_parameter": 0.9, "slope_cm-1_per_GPa": 1.1, "kinetic_energy_and_motion": "Ti 87%"}, {"frequency_cm-1": 160, "symmetry": "Ag", "allowed_in": "Raman", "gruneisen_parameter": 1.1, "slope_cm-1_per_GPa": 1.4, "kinetic_energy_and_motion": "Ti 85%, Si 15%"}, {"frequency_cm-1": 162, "symmetry": "Bu", "allowed_in": "neither Raman nor infrared", "gruneisen_parameter": 1.0, "slope_cm-1_per_GPa": 1.2, "kinetic_energy_and_motion": "Ti 81%, Si 19%"}, {"frequency_cm-1": 167, "symmetry": "Bg", "allowed_in": "Raman", "gruneisen_parameter": 1.3, "slope_cm-1_per_GPa": 1.7, "kinetic_energy_and_motion": "Ti 95%"}, {"frequency_cm-1": 168, "symmetry": "Eg", "allowed_in": "Raman", "gruneisen_parameter": 1.2, "slope_cm-1_per_GPa": 1.5, "kinetic_energy_and_motion": "Ti 94%"}, {"frequency_cm-1": 169, "symmetry": "Eu", "allowed_in": "infrared", "gruneisen_parameter": 0.9, "slope_cm-1_per_GPa": 1.2, "kinetic_energy_and_motion": "Ti 90%"}, {"frequency_cm-1": 171, "symmetry": "Au", "allowed_in": "infrared", "gruneisen_parameter": 0.88, "slope_cm-1_per_GPa": 1.1, "kinetic_energy_and_motion": "Ti 97%"}, {"frequency_cm-1": 176, "symmetry": "Bu", "allowed_in": "neither Raman nor infrared", "gruneisen_parameter": 0.98, "slope_cm-1_per_GPa": 1.3, "kinetic_energy_and_motion": "Ti 92%"}, {"frequency_cm-1": 181, "symmetry": "Eu", "allowed_in": "infrared", "gruneisen_parameter": 1.04, "slope_cm-1_per_GPa": 1.4, "kinetic_energy_and_motion": "Ti 87%"}, {"frequency_cm-1": 182, "symmetry": "Ag", "allowed_in": "Raman", "gruneisen_parameter": 1.22, "slope_cm-1_per_GPa": 1.7, "kinetic_energy_and_motion": "Ti 86%"}, {"frequency_cm-1": 189, "symmetry": "Eg", "allowed_in": "Raman", "gruneisen_parameter": 1.21, "slope_cm-1_per_GPa": 1.7, "kinetic_energy_and_motion": "Ti 87%"}, {"frequency_cm-1": 193, "symmetry": "Bu", "allowed_in": "neither Raman nor infrared", "gruneisen_parameter": 1.16, "slope_cm-1_per_GPa": 1.7, "kinetic_energy_and_motion": "Ti 88%"}, {"frequency_cm-1": 194, "symmetry": "Au", "allowed_in": "infrared", "gruneisen_parameter": 1.36, "slope_cm-1_per_GPa": 2.0, "kinetic_energy_and_motion": "Ti 92%"}, {"frequency_cm-1": 196, "symmetry": "Bg", "allowed_in": "Raman", "gruneisen_parameter": 1.14, "slope_cm-1_per_GPa": 1.7, "kinetic_energy_and_motion": "Ti 85%"}, {"frequency_cm-1": 198, "symmetry": "Bu", "allowed_in": "neither Raman nor infrared", "gruneisen_parameter": 1.5, "slope_cm-1_per_GPa": 2.2, "kinetic_energy_and_motion": "Ti 89%"}, {"frequency_cm-1": 199, "symmetry": "Eu", "allowed_in": "infrared", "gruneisen_parameter": 1.05, "slope_cm-1_per_GPa": 1.6, "kinetic_energy_and_motion": "Ti 85%"}, {"frequency_cm-1": 203, "symmetry": "Eg", "allowed_in": "Raman", "gruneisen_parameter": 1.19, "slope_cm-1_per_GPa": 1.8, "kinetic_energy_and_motion": "Ti 94%"}, {"frequency_cm-1": 210, "symmetry": "Ag", "allowed_in": "Raman", "gruneisen_parameter": 1.64, "slope_cm-1_per_GPa": 2.6, "kinetic_energy_and_motion": "Ti 98%"}, {"frequency_cm-1": 210, "symmetry": "Au", "allowed_in": "infrared", "gruneisen_parameter": 1.28, "slope_cm-1_per_GPa": 2.0, "kinetic_energy_and_motion": "Ti 97%"}, {"frequency_cm-1": 211, "symmetry": "Ag", "allowed_in": "Raman", "gruneisen_parameter": 1.61, "slope_cm-1_per_GPa": 2.6, "kinetic_energy_and_motion": "Ti 95%"}, {"frequency_cm-1": 214, "symmetry": "Bg", "allowed_in": "Raman", "gruneisen_parameter": 1.47, "slope_cm-1_per_GPa": 2.4, "kinetic_energy_and_motion": "Ti 98%"}, {"frequency_cm-1": 217, "symmetry": "Au", "allowed_in": "infrared", "gruneisen_parameter": 1.1, "slope_cm-1_per_GPa": 1.8, "kinetic_energy_and_motion": "Ti 93%"}, {"frequency_cm-1": 222, "symmetry": "Eu", "allowed_in": "infrared", "gruneisen_parameter": 1.25, "slope_cm-1_per_GPa": 2.1, "kinetic_energy_and_motion": "Ti 98%"}, {"frequency_cm-1": 226, "symmetry": "Bu", "allowed_in": "neither Raman nor infrared", "gruneisen_parameter": 1.58, "slope_cm-1_per_GPa": 2.7, "kinetic_energy_and_motion": "Ti 99%"}, {"frequency_cm-1": 230, "symmetry": "Bg", "allowed_in": "Raman", "gruneisen_parameter": 1.6, "slope_cm-1_per_GPa": 2.8, "kinetic_energy_and_motion": "Ti 99%"}, {"frequency_cm-1": 232, "symmetry": "Ag", "allowed_in": "Raman", "gruneisen_parameter": 1.42, "slope_cm-1_per_GPa": 2.5, "kinetic_energy_and_motion": "Ti 96%"}, {"frequency_cm-1": 233, "symmetry": "Eg", "allowed_in": "Raman", "gruneisen_parameter": 1.76, "slope_cm-1_per_GPa": 3.1, "kinetic_energy_and_motion": "Ti 97%"}, {"frequency_cm-1": 235, "symmetry": "Bu", "allowed_in": "neither Raman nor infrared", "gruneisen_parameter": 1.44, "slope_cm-1_per_GPa": 2.6, "kinetic_energy_and_motion": "Ti 100%"}, {"frequency_cm-1": 238, "symmetry": "Au", "allowed_in": "infrared", "gruneisen_parameter": 1.55, "slope_cm-1_per_GPa": 2.8, "kinetic_energy_and_motion": "Ti 95%"}, {"frequency_cm-1": 240, "symmetry": "Eg", "allowed_in": "Raman", "gruneisen_parameter": 1.45, "slope_cm-1_per_GPa": 2.6, "kinetic_energy_and_motion": "Ti 99%"}, {"frequency_cm-1": 244, "symmetry": "Eu", "allowed_in": "infrared", "gruneisen_parameter": 1.58, "slope_cm-1_per_GPa": 2.9, "kinetic_energy_and_motion": "Ti 99%"}, {"frequency_cm-1": 247, "symmetry": "Ag", "allowed_in": "Raman", "gruneisen_parameter": 1.43, "slope_cm-1_per_GPa": 2.7, "kinetic_energy_and_motion": "Ti 100%"}, {"frequency_cm-1": 251, "symmetry": "Bg", "allowed_in": "Raman", "gruneisen_parameter": 1.37, "slope_cm-1_per_GPa": 2.6, "kinetic_energy_and_motion": "Ti 100%"}, {"frequency_cm-1": 252, "symmetry": "Au", "allowed_in": "infrared", "gruneisen_parameter": 1.37, "slope_cm-1_per_GPa": 2.6, "kinetic_energy_and_motion": "Ti 97%"}, {"frequency_cm-1": 262, "symmetry": "Eg", "allowed_in": "Raman", "gruneisen_parameter": 1.43, "slope_cm-1_per_GPa": 2.8, "kinetic_energy_and_motion": "Ti 96%"}, {"frequency_cm-1": 264, "symmetry": "Eu", "allowed_in": "infrared", "gruneisen_parameter": 1.53, "slope_cm-1_per_GPa": 3.0, "kinetic_energy_and_motion": "Ti 93%"}, {"frequency_cm-1": 264, "symmetry": "Ag", "allowed_in": "Raman", "gruneisen_parameter": 1.53, "slope_cm-1_per_GPa": 3.1, "kinetic_energy_and_motion": "Ti 94%"}, {"frequency_cm-1": 271, "symmetry": "Bg", "allowed_in": "Raman", "gruneisen_parameter": 1.34, "slope_cm-1_per_GPa": 2.7, "kinetic_energy_and_motion": "Ti 96%"}, {"frequency_cm-1": 276, "symmetry": "Bu", "allowed_in": "neither Raman nor infrared", "gruneisen_parameter": 1.51, "slope_cm-1_per_GPa": 3.2, "kinetic_energy_and_motion": "Ti 99%"}, {"frequency_cm-1": 349, "symmetry": "Au", "allowed_in": "infrared", "gruneisen_parameter": 1.45, "slope_cm-1_per_GPa": 3.8, "kinetic_energy_and_motion": "Si 84%, Ti 16%; stretches Ti–Si"}, {"frequency_cm-1": 350, "symmetry": "Eg", "allowed_in": "Raman", "gruneisen_parameter": 1.47, "slope_cm-1_per_GPa": 3.9, "kinetic_energy_and_motion": "Si 82%, Ti 18%; stretches Ti–Si"}, {"frequency_cm-1": 350, "symmetry": "Bg", "allowed_in": "Raman", "gruneisen_parameter": 1.58, "slope_cm-1_per_GPa": 4.2, "kinetic_energy_and_motion": "Si 82%, Ti 18%; stretches Ti–Si"}, {"frequency_cm-1": 353, "symmetry": "Bu", "allowed_in": "neither Raman nor infrared", "gruneisen_parameter": 1.43, "slope_cm-1_per_GPa": 3.8, "kinetic_energy_and_motion": "Si 82%, Ti 18%; stretches Ti–Si"}, {"frequency_cm-1": 356, "symmetry": "Ag", "allowed_in": "Raman", "gruneisen_parameter": 1.51, "slope_cm-1_per_GPa": 4.1, "kinetic_energy_and_motion": "Si 85%, Ti 15%; stretches Ti–Si"}, {"frequency_cm-1": 362, "symmetry": "Eu", "allowed_in": "infrared", "gruneisen_parameter": 1.5, "slope_cm-1_per_GPa": 4.1, "kinetic_energy_and_motion": "Si 76%, Ti 24%; stretches Ti–Si"}, {"frequency_cm-1": 373, "symmetry": "Bg", "allowed_in": "Raman", "gruneisen_parameter": 1.5, "slope_cm-1_per_GPa": 4.2, "kinetic_energy_and_motion": "Si 73%, Ti 27%; stretches Ti–Si"}, {"frequency_cm-1": 374, "symmetry": "Ag", "allowed_in": "Raman", "gruneisen_parameter": 1.57, "slope_cm-1_per_GPa": 4.4, "kinetic_energy_and_motion": "Si 71%, Ti 29%; stretches Ti–Si"}, {"frequency_cm-1": 376, "symmetry": "Bu", "allowed_in": "neither Raman nor infrared", "gruneisen_parameter": 1.59, "slope_cm-1_per_GPa": 4.5, "kinetic_energy_and_motion": "Si 75%, Ti 25%; stretches Ti–Si"}, {"frequency_cm-1": 378, "symmetry": "Eu", "allowed_in": "infrared", "gruneisen_parameter": 1.55, "slope_cm-1_per_GPa": 4.4, "kinetic_energy_and_motion": "Si 74%, Ti 26%; stretches Ti–Si"}, {"frequency_cm-1": 380, "symmetry": "Eg", "allowed_in": "Raman", "gruneisen_parameter": 1.61, "slope_cm-1_per_GPa": 4.6, "kinetic_energy_and_motion": "Si 73%, Ti 27%; stretches Ti–Si"}, {"frequency_cm-1": 381, "symmetry": "Au", "allowed_in": "infrared", "gruneisen_parameter": 1.54, "slope_cm-1_per_GPa": 4.4, "kinetic_energy_and_motion": "Si 69%, Ti 31%; stretches Ti–Si"}, {"frequency_cm-1": 383, "symmetry": "Bu", "allowed_in": "neither Raman nor infrared", "gruneisen_parameter": 1.58, "slope_cm-1_per_GPa": 4.6, "kinetic_energy_and_motion": "Si 79%, Ti 21%; stretches Ti–Si"}, {"frequency_cm-1": 383, "symmetry": "Bg", "allowed_in": "Raman", "gruneisen_parameter": 1.52, "slope_cm-1_per_GPa": 4.4, "kinetic_energy_and_motion": "Si 74%, Ti 26%; stretches Ti–Si"}, {"frequency_cm-1": 391, "symmetry": "Eu", "allowed_in": "infrared", "gruneisen_parameter": 1.56, "slope_cm-1_per_GPa": 4.6, "kinetic_energy_and_motion": "Si 73%, Ti 27%; stretches Ti–Si"}, {"frequency_cm-1": 395, "symmetry": "Eg", "allowed_in": "Raman", "gruneisen_parameter": 1.56, "slope_cm-1_per_GPa": 4.7, "kinetic_energy_and_motion": "Si 72%, Ti 28%; stretches Ti–Si"}, {"frequency_cm-1": 400, "symmetry": "Au", "allowed_in": "infrared", "gruneisen_parameter": 1.54, "slope_cm-1_per_GPa": 4.7, "kinetic_energy_and_motion": "Si 67%, Ti 33%; stretches Ti–Si"}, {"frequency_cm-1": 400, "symmetry": "Ag", "allowed_in": "Raman", "gruneisen_parameter": 1.56, "slope_cm-1_per_GPa": 4.7, "kinetic_energy_and_motion": "Si 71%, Ti 29%; stretches Ti–Si"}], "bulk_modulus_GPa": 132, "percent_change_of_axes_for_1_percent_of_volume": {"a": 0.32, "c": 0.35}}, "structure": {"origin_choice": 2, "cell": {"a": 10.14, "c": 5.095}, "sites": [["Ti", "8g", 0.0334, 0.5704, 0.2464], ["Ti", "8g", 0.1068, 0.2203, 0.0289], ["Ti", "8g", 0.1414, 0.6677, 0.7167], ["Si", "8g", 0.0456, 0.2063, 0.536]], "relaxed_in": "r²SCAN", "starting_structure": "a calculated one from the Materials Project"}, "ground_state": {"method": "r²SCAN", "program": "dft", "energy_above_hull_meV_per_atom": 8, "magnetic_order": "antiferromagnetic"}, "notes_on_the_results": {"notes": ["If it's really a metal, free electrons largely hide the infrared lines.", "A separate calculation of its harmonic spectrum, by frozen waves, found no imaginary mode at its own wavevectors."]}, "run_times": {"this_property": ["r²SCAN relaxation in a fixed cell, 5 runs (32 atoms, 180 k-points, spin-polarised): from 2.3 min (2 steps) to 5.1 min (4 steps) on 16 vCPUs (AMD EPYC), summing to 16 min.", "r²SCAN finite-difference Γ-point phonons with their ground state, 3 runs (32 atoms, 180 k-points, spin-polarised): 3.8 to 4.5 h each on 16 vCPUs (AMD EPYC), summing to 12 h.", "Together these used 202 vCPU-hours."]}}